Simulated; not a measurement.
{"formula": "Cs7NaSi8", "space_group": "Pa-3", "property": "Bader charges", "method": {"name": "r²SCAN, with Bader's analysis of the density", "program": "our DFT code", "known_error": "In our tests on over 100 crystals, our DFT code's and VASP's mean charges of an element differed by 0.01 e in the median, and by about 0.3 e at most, in perchlorates, where our DFT code's match a calculation with all the electrons."}, "notes": ["Sites are numbered by element in the order of the structure's list, and are given only where an element's atoms differ by 0.05 e or more.", "A Bader charge is not an oxidation state: in a salt it's usually smaller, and in an alloy it also counts how the atoms share the space.", "Our own script averages the atoms' charges, and gives any maximum of the density on a bond between two like atoms of a non-metal or metalloid to those atoms.", "The remaining notes are on the crystal's structure and ground state.", "The gap in r²SCAN is typically 20 to 30% too narrow, by our tests."], "structure": {"cell": {"a": 13.559}, "sites": [["Cs", "4a", 0, 0, 0], ["Cs", "24d", 0.0435, 0.2262, 0.3119], ["Na", "4b", 0.5, 0.5, 0.5], ["Si", "8c", 0.3066, 0.3066, 0.3066], ["Si", "24d", 0.0619, 0.6962, 0.9238]], "relaxed_in": "r²SCAN", "starting_structure": "a calculated one from the Materials Project"}, "values": {"mean_charges_e": {"Cs": 0.71, "Na": 0.8, "Si": -0.72}, "charges_of_unlike_sites_e": {"Cs1": 0.77, "Cs2": 0.7, "Si1": -0.63, "Si2": -0.75}, "mean_basin_volumes_Å3": {"Cs": 43.2, "Na": 10.6, "Si": 38.2}}, "ground_state": {"method": "r²SCAN", "program": "our DFT code", "energy_above_hull_meV_per_atom": 0, "magnetic_order": "none"}, "run_times": {"this_property": ["Our DFT code, r²SCAN single point with Bader charges (64 atoms, 3×3×3 k-mesh): 49 s on 16 vCPUs (AMD EPYC)."]}}